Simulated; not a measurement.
{"formula": "ScSnTaO6", "space_group": "P4_2nm", "property": "refractive index and optical absorption", "method": {"name": "r²SCAN by independent particles, moved to HSE06's gap, without excitons, local fields, phonons or spin–orbit coupling", "program": "dft", "known_error": "In our tests on 54 crystals with direct gaps over 1.2 eV, it missed the refractive index measured below the gap by 3% on average, while Abbe numbers were about a quarter too high, and absorption near the edge was often only half the measured."}, "notes": ["The onsets share the error of HSE06's gap. In our tests on 35 oxides of early transition metals to which it gave over 4 eV, HSE06's gap was always wider than the measured one, mostly an edge of absorption, by 1.0 eV on average.", "The remaining notes are on the crystal's structure and ground state.", "In a wide-gap oxide of Ti, V, Nb, Ta, Mo or W, the gap in r²SCAN is typically 0 to 15% below the measured edge of absorption, by our tests."], "values": {"refractive_index_at_long_wavelengths": 2.04, "electronic_permittivity": 4.17, "refractive_index_at_589_nm": 2.08, "refractive_index_at_589_nm_by_polarisation": {"across c": 2.05, "along c": 2.16}, "birefringence_at_long_wavelengths": 0.108, "birefringence_at_589_nm": 0.113, "abbe_number": 34, "onset_of_direct_absorption_at_1_per_μm_eV": 5.05, "onset_above_band_gap_eV": 0.83, "onset_of_direct_absorption_at_10_per_μm_eV": 5.7, "direct_absorption_at_589_nm_per_μm": 0, "efficiency_of_an_ideal_solar_cell_0.5_μm_thick_by_direct_absorption_percent": 0.0}, "structure": {"cell": {"a": 4.769, "c": 9.457}, "sites": [["Sc", "2a", 0, 0, 0], ["Sn", "2a", 0, 0, 0.3318], ["Ta", "2a", 0, 0, 0.6678], ["O", "4c", 0.1896, 0.1896, 0.5038], ["O", "4c", 0.1945, 0.1945, 0.8228], ["O", "4c", 0.2036, 0.2036, 0.1693]], "relaxed_in": "r²SCAN", "starting_structure": "a calculated one from the Alexandria database"}, "ground_state": {"method": "r²SCAN", "program": "dft", "energy_above_hull_meV_per_atom": 36, "magnetic_order": "none"}, "notes_on_the_results": {"notes": ["Every transition is moved up by 1.11 eV, which makes the least direct gap 4.23 eV, as in HSE06. That is also its band gap.", "The transition across r²SCAN's least direct gap, at Γ, is forbidden or nearly so: its Kane energy 2|p|²/m is under 0.01 eV. The first transition at that point whose mean Kane energy is 1 eV or more lies 2.26 eV higher.", "Direct absorption that is under 1 per μm, but can still matter in a thick piece, begins at the least direct gap of 4.23 eV.", "Some polarisation reaches 1 per μm at 4.99 eV, and at 5.42 eV all of them do, a spread of 0.43 eV. By axis, it is first reached at 4.99 eV across c and 5.42 eV along c.", "Up to 11 eV, the mean ε₂, smoothed, has peaks of 8.1 at 6.7 eV and 4.5 at 9.4 eV."]}, "run_times": {"this_property": ["HSE06 single point (18 atoms, 32 k-points): 19 s on 16 vCPUs (AMD EPYC).", "r²SCAN single point with independent-particle optics, 2 runs (18 atoms, 72 k-points): 21 s (1 k-point for the optics, 48 empty bands) and 4.1 min (70 empty bands) on 4 vCPUs (AMD EPYC).", "Together these used 23 vCPU-minutes."]}}